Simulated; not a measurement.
{"formula": "La4Au2In5", "space_group": "P2/m", "property": "Mössbauer parameters", "of": {"nucleus": "197Au"}, "method": {"name": "r²SCAN", "program": "dft", "known_error": "Those of linear gold(I) were 11 to 38% too small, and those of square-planar gold(III) up to 1.9 mm/s off, most of all where the measured one is near zero."}, "notes": ["Spin–orbit coupling is left out, which can move the gradients at and beside Au and In. In our tests it moved some heavy elements' by next to nothing, and Bi's in Bi₂Se₃ by over half.", "The line was fitted to shifts from −1.47 to +2.45 mm/s, so one outside that range may be further off."], "structure": {"cell": {"a": 7.983, "b": 3.782, "c": 10.281, "beta": 94.61}, "sites": [["La", "2m", 0.2499, 0, 0.5551], ["La", "2m", 0.3301, 0, 0.1277], ["Au", "2n", 0.4353, 0.5, 0.3628], ["In", "1b", 0, 0.5, 0], ["In", "2n", 0.0508, 0.5, 0.3011], ["In", "2n", 0.3066, 0.5, 0.8406]], "relaxed_in": "r²SCAN", "starting_structure": "a calculated one from the Alexandria database"}, "values": {"sites": {"Au": {"isomer_shift_mm_per_s": null, "quadrupole_splitting_mm_per_s": 2.78, "Vzz_1e21_V_per_m2": 25.9, "asymmetry": 0.24, "Vzz_axis": "along b"}}}, "ground_state": {"method": "r²SCAN", "program": "dft", "energy_above_hull_meV_per_atom": 89, "magnetic_order": "none"}, "notes_on_the_results": {"notes": ["The parameters are for atoms at rest. Velocities are for the γ ray of 77.3 keV. The splitting has the sign of eQVzz, for the ground level's tabulated quadrupole moment Q of +547 mb (Stone, IAEA, INDC(NDS)-0833, 2021).", "At Au the isomer shift comes out as +6.31 mm/s.", "By Löwdin's projections in the DFT code, Au's d orbitals hold 9.56 electrons, and dxy + dx²−y² − (dxz + dyz)/2 − dz² is −0.02, with z along the axis of Vzz. These counts move charge from anions to cations, so they compare only between sites with like neighbours, and to about 0.03 electron. A positive imbalance makes Vzz more positive, but uneven p orbitals, which aren't counted, often outweigh it.", "The isomer shift is against a source in Pt, from the density at the nucleus by a straight line that is fitted to the measured shifts of 12 sites. It misses those by nearly a fifth of their range, so the shift isn't given as a value."]}, "run_times": {"this_property": ["r²SCAN single point with electric field gradients (11 atoms, 616 k-points): 83 s on 4 vCPUs (Intel Xeon).", "r²SCAN single point with electric field gradients on a coarser k-mesh as a check (11 atoms, 280 k-points): 94 s on 4 vCPUs (Intel Xeon).", "r²SCAN single point (11 atoms, 280 k-points): 14 s on 16 vCPUs (AMD EPYC).", "Together these used 16 vCPU-minutes."]}}